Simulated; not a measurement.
{"formula": "TlLuGeSe3", "space_group": "P2_1/m", "property": "orbital make-up of the electronic states", "method": {"name": "r²SCAN+rVV10, with Löwdin's projections of the states", "program": "our DFT code", "known_error": "In our tests on 61 crystals, our DFT code and VASP agreed within 0.05 eV on a centre and 1 point on a share nine times in ten, but another choice of orbitals often changes a share by 10 to 60% of itself, and typically moves a centre by 0.1 eV, or by 0.3 for an early metal's d and 0.7 for a metal's p."}, "notes": ["Our DFT code projects the states on free atoms' orbitals, made orthogonal by Löwdin's method, and our own script averages over energy, so counts and shares are approximate.", "A shell's centre is the mean energy of the middle 80% of its filled states, over all its element's atoms, and its marks are the means around their 10% and 90% points. Its count includes its share of the bonds, so a formally empty shell has one too.", "Energies are from the valence-band top, and states are counted down to −12 eV, or −17 for Tl 6s, Tl 6p, Lu 5d, Ge 4s, Ge 4p and Se 4p. A shell may have gaps between its marks, so its centre is a mean and needn't be a level. Weight in a distant band can pull a mark far out, and the centre too.", "The shares of the highest filled and the lowest empty state are means over any states that are degenerate with them. Those within 0.3 eV can differ, since a flatter band nearby can outweigh that state.", "The rest of the states lies in shells that aren't named, such as most elements' outer s, or in no orbital, as between the atoms. Most metals' empty p shells aren't projected on, so their neighbours' counts and shares take in part of that weight.", "The d shell of Lu is wide enough to take in part of the neighbours' states, so its weight in the filled states can be too high.", "r²SCAN puts Lu's filled 4f levels too high, so their centre is too shallow.", "These states are calculated without spin–orbit coupling, which would split Lu 4f, Se 4p and Tl 6p.", "The remaining notes are on the crystal's structure and ground state.", "Without spin–orbit coupling, a narrow gap in r²SCAN+rVV10 of a compound of Sb, Te, Hg or Tl can be too wide as well as too narrow."], "values": {"filled_shells": {"Tl 6s": {"electrons_per_atom": 1.9, "centre_eV": -4.89, "lower_mark_eV": -6.4, "upper_mark_eV": -1.6}, "Tl 6p": {"electrons_per_atom": 0.9, "centre_eV": null, "lower_mark_eV": null, "upper_mark_eV": -1.7}, "Lu 5d": {"electrons_per_atom": 1.9, "centre_eV": null, "lower_mark_eV": null, "upper_mark_eV": -1.6}, "Lu 4f": {"electrons_per_atom": 14.0, "centre_eV": -4.8, "lower_mark_eV": -4.8, "upper_mark_eV": -4.8}, "Ge 4s": {"electrons_per_atom": 1.6, "centre_eV": -7.51, "lower_mark_eV": -12.2, "upper_mark_eV": -1.3}, "Ge 4p": {"electrons_per_atom": 2.2, "centre_eV": null, "lower_mark_eV": null, "upper_mark_eV": -1.5}, "Se 4p": {"electrons_per_atom": 4.5, "centre_eV": -2.68, "lower_mark_eV": -5.0, "upper_mark_eV": -1.2}}, "shares_within_0.3_eV_of_the_valence_band_top_percent": {"Se 4p": 61, "Ge 4s": 19, "Ge 4p": 7, "Tl 6s": 5, "Lu 5d": 4, "Tl 6p": 2, "the rest": 3}, "shares_within_0.3_eV_of_the_conduction_band_bottom_percent": {"Ge 4p": 48, "Se 4p": 18, "Ge 4s": 14, "Tl 6p": 4, "Lu 5d": 2, "Tl 6s": 1, "the rest": 13}, "shares_of_the_highest_filled_state_percent": {"Se 4p": 62, "Ge 4s": 21, "Tl 6s": 6, "Ge 4p": 5, "Lu 5d": 3, "Tl 6p": 1, "the rest": 3}, "shares_of_the_lowest_empty_state_percent": {"Ge 4p": 50, "Ge 4s": 15, "Se 4p": 14, "Tl 6p": 6, "Lu 5d": 2, "Tl 6s": 1, "the rest": 13}}, "structure": {"cell": {"a": 8.328, "b": 3.933, "c": 10.709, "beta": 107.44}, "sites": [["Tl", "2e", 0.2376, 0.25, 0.2793], ["Lu", "2e", 0.6373, 0.25, 0.1564], ["Ge", "2e", 0.1321, 0.25, 0.5569], ["Se", "2e", 0.1115, 0.25, 0.7823], ["Se", "2e", 0.6122, 0.25, 0.8931], ["Se", "2e", 0.6566, 0.25, 0.4232]], "relaxed_in": "r²SCAN+rVV10", "starting_structure": "a calculated one from the Open Quantum Materials Database"}, "ground_state": {"method": "r²SCAN+rVV10", "program": "our DFT code", "energy_above_hull_meV_per_atom": 26, "magnetic_order": "none"}, "notes_on_the_results": {"notes": ["Part of Tl 6p lies far down, among the s bands, which pull its lower mark down to −13.2 eV, and can pull its centre too, which comes out at −4.88 eV, so neither is given as a value.", "Part of Lu 5d lies far down, among the s bands, which pull its lower mark down to −12.9 eV, and can pull its centre too, which comes out at −4.12 eV, so neither is given as a value.", "Part of Ge 4p lies far down, among the s bands, which pull its lower mark down to −12.0 eV, and can pull its centre too, which comes out at −4.38 eV, so neither is given as a value."]}, "run_times": {"this_property": ["Our DFT code, r²SCAN+rVV10 single point with density of states (12 atoms, 84 k-points, 588-point k-mesh for the density of states): 64 s on 16 vCPUs (Intel Xeon)."]}}